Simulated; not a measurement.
{"material": "amorphous Al₇₃Si₂₇ oxynitride with 43% N", "family": "amorphous high-κ oxides", "design": {"base": "Al", "second": "Si", "second_percent": 27, "third": null, "third_percent": 0, "fourth": null, "fourth_percent": 0, "nitrogen": 43}, "nominal_atomic_percent": {"Al": 31.12, "N": 24.67, "O": 32.7, "Si": 11.51}, "method": "One cell of this glass, which learned potentials quenched from the melt and DFT then relaxed. One cell's values scatter about the glass's. Springs kept the hot anions from pairing. So fast a quench leaves more disorder than a real glass has, and the composition may really crystallise or unmix. VASP then calculated the cells in r²SCAN+rVV10 at one k-point, without spin. A cell counts as relaxed if no force is over 0.15 eV/Å. A learned potential proposes how the ions follow a strain or a field, and directions in which it slides are pinned. That can leave one cell's modulus a fifth too high. The moduli are Voigt's averages, an upper bound. Neighbours are counted within 1.32 times the cation's usual distance to its three nearest anions, and their means are over the cations. The mean bond length averages each kind of bond's median. The formation energy is from the elements' crystals and molecules, whose runs had their own cutoff and k-meshes, with no correction. The electrons' responses are plain r²SCAN's. The spectrum is of independent electrons on a finer mesh, with the empty bands raised by HSE06's shift. Tauc's line is fitted where α is 30,000 to 200,000 per cm, and no gap is given where it ends well below the cells' lowest transitions. The index is at 633 nm, from ε∞ in a finite field, with that spectrum's dispersion.", "check_against_measurements": {"summary": "Against measurements on dense films and bulk glasses of oxides and oxynitrides, this method's mean error, and its root-mean-square error in a change, were: density 1% low and 5% (45 cases); Young's modulus 18% low and 21% (29 cases); index 1% high and 3% (34 cases); dielectric constant κ 3% low and 37% (76 cases); Tauc gap 13% low and 23% (31 cases, and 1 with no value). Over amorphous materials of all sorts, they were 1% high and 2% for 50 bond lengths, and 1% high and 13% for 53 coordination numbers. No formation energy or thermal conductivity was compared.", "properties": {"density": {"bar": "met", "least_change_taken_as_resolved": "12%"}, "Young's modulus": {"bar": "missed, with an error in a change of 21% (23% among films), against a bar of 11% and 64% for predicting no change", "least_change_taken_as_resolved": "26%"}, "refractive index": {"bar": "missed, with an error in a change of 4.1% among films, against a bar of 3.5% and 19% for predicting no change", "least_change_taken_as_resolved": "7%"}, "dielectric constant κ": {"bar": "missed, with an error in a change of 37% (45% among films), against a bar of 15% and 90% for predicting no change", "least_change_taken_as_resolved": "57%"}, "Tauc gap": {"bar": "missed, with an error in a change of 23%, against a bar of 9% and 39% for predicting no change", "least_change_taken_as_resolved": "26%"}, "mean bond length": {"bar": "missed, with an error in a change of 2.7% among films, against a bar of 2% and 22% for predicting no change", "least_change_taken_as_resolved": "4%"}, "mean coordination number": {"bar": "missed, with an error in a change of 13% (15% among films), against a bar of 10% and 69% for predicting no change", "least_change_taken_as_resolved": "17%"}}}, "atoms_in_the_cell": {"Al": 33, "N": 25, "O": 34, "Si": 11}, "density_g_per_cm3": 3.024, "youngs_modulus_gpa": 185.626, "mean_coordination": 4.273, "mean_bond_length_angstrom": 1.82, "formation_energy_ev_per_atom": -2.291, "static_dielectric_constant": 8.326, "refractive_index": 1.827, "tauc_gap_ev": 4.628, "bulk_modulus_gpa": 134.724, "shear_modulus_gpa": 73.06, "electronic_dielectric_constant": 3.264, "hse06_gap_between_levels_at_gamma_ev": 4.008, "failures": [], "structure_from_the_learned_potential": {"cubic_cell_side_angstrom": 10.5, "positions_angstrom": {"Al": [[6.672, 0.055, 0.72], [7.334, 0.512, 3.762], [2.019, 8.108, 6.451], [4.173, 3.505, 0.246], [8.005, 5.017, 1.432], [8.124, 2.951, 7.243], [5.833, 1.704, 8.592], [1.534, 1.925, 0.617], [3.119, 4.112, 2.838], [0.615, 4.092, 6.43], [3.859, 10.395, 7.173], [9.13, 4.395, 9.059], [1.15, 2.671, 3.746], [3.523, 7.307, 4.284], [7.483, 5.396, 6.353], [6.687, 10.249, 6.556], [9.613, 9.637, 7.053], [8.762, 3.49, 4.053], [4.903, 9.597, 2.684], [7.091, 9.196, 9.099], [3.675, 5.03, 6.772], [2.385, 6.537, 1.501], [5.974, 2.684, 2.61], [7.457, 8.018, 1.713], [4.952, 7.434, 7.078], [3.67, 0.456, 10.242], [8.49, 2.279, 1.448], [10.044, 6.889, 0.062], [0.036, 4.492, 1.628], [1.085, 9.495, 8.789], [6.607, 8.017, 4.739], [6.032, 4.897, 9.156], [4.925, 5.606, 1.528]], "N": [[4.782, 3.59, 5.994], [8.915, 1.543, 3.372], [6.037, 1.722, 4.137], [1.185, 0.904, 3.895], [9.747, 6.126, 8.99], [9.143, 3.91, 0.483], [3.225, 7.759, 10.459], [9.337, 5.042, 3.007], [3.211, 0.989, 5.842], [4.823, 9.892, 0.775], [5.216, 9.244, 6.821], [3.421, 6.832, 6.062], [0.339, 8.296, 7.377], [4.694, 3.76, 2.005], [1.94, 10.408, 10.411], [1.83, 8.283, 2.115], [7.601, 3.679, 5.509], [1.399, 3.3, 2.019], [2.346, 3.718, 6.828], [4.578, 5.906, 8.312], [7.449, 4.629, 8.078], [2.11, 8.892, 4.708], [3.46, 5.239, 0.238], [6.631, 1.611, 6.905], [3.421, 5.99, 2.921]], "O": [[3.269, 2.051, 0.338], [10.195, 0.119, 8.519], [0.768, 5.983, 1.013], [10.497, 3.415, 4.851], [8.718, 6.263, 5.477], [5.627, 7.432, 1.398], [5.354, 3.219, 9.443], [0.587, 2.297, 9.718], [7.459, 3.643, 2.564], [9.692, 0.168, 5.668], [5.022, 8.234, 3.875], [6.411, 5.225, 0.455], [0.6, 5.842, 6.479], [2.786, 3.145, 4.262], [9.28, 0.982, 0.506], [7.783, 7.393, 3.432], [7.945, 9.36, 7.579], [6.75, 9.801, 2.492], [8.48, 2.152, 8.83], [0.135, 7.158, 3.926], [6.309, 6.781, 6.041], [5.715, 8.108, 9.296], [6.613, 0.37, 9.453], [9.802, 3.641, 7.49], [2.558, 9.335, 7.733], [4.231, 0.867, 8.619], [3.675, 0.123, 3.25], [6.758, 1.681, 1.324], [1.9, 6.447, 8.561], [7.269, 9.679, 4.976], [8.56, 6.782, 1.049], [0.52, 8.371, 10.215], [7.662, 9.085, 0.29], [10.062, 9.498, 3.305]], "Si": [[4.859, 8.3, 0.164], [9.747, 1.416, 9.505], [0.871, 8.524, 3.492], [3.26, 6.273, 9.397], [9.187, 6.426, 3.963], [1.864, 8.872, 0.578], [2.603, 0.143, 4.463], [3.29, 2.723, 5.845], [6.151, 2.676, 5.548], [0.345, 6.621, 7.851], [10.08, 0.449, 4.098]]}}, "structure_relaxed_by_dft": {"cubic_cell_side_angstrom": 10.476, "positions_angstrom": {"Al": [[6.994, 0.11, 0.649], [7.342, 0.507, 3.732], [2.022, 8.113, 6.435], [4.189, 3.505, 0.266], [7.971, 5.019, 1.453], [8.098, 2.959, 7.232], [5.86, 1.706, 8.586], [1.578, 1.879, 0.687], [3.106, 4.138, 2.856], [0.608, 4.061, 6.445], [3.847, 10.394, 7.169], [9.091, 4.388, 9.059], [1.147, 2.678, 3.745], [3.532, 7.336, 4.259], [7.458, 5.398, 6.346], [6.671, 10.232, 6.519], [9.578, 9.599, 7.021], [8.749, 3.483, 4.064], [4.965, 9.633, 2.621], [7.034, 9.117, 9.019], [3.658, 5.032, 6.751], [2.39, 6.515, 1.473], [5.923, 2.681, 2.622], [7.449, 7.992, 1.687], [4.935, 7.429, 7.073], [3.709, 0.459, 10.224], [8.382, 2.335, 1.473], [10.023, 6.891, 0.066], [0.034, 4.475, 1.619], [1.066, 9.487, 8.776], [6.604, 7.995, 4.717], [6.021, 4.893, 9.135], [4.918, 5.616, 1.544]], "N": [[4.774, 3.595, 5.971], [8.911, 1.557, 3.35], [6.033, 1.699, 4.134], [1.2, 0.904, 3.84], [9.723, 6.109, 8.975], [9.094, 3.888, 0.497], [3.222, 7.736, 10.438], [9.329, 5.013, 3.017], [3.211, 0.99, 5.814], [4.868, 9.871, 0.744], [5.204, 9.239, 6.817], [3.409, 6.841, 6.041], [0.338, 8.279, 7.348], [4.672, 3.782, 2.027], [1.954, 10.399, 10.408], [1.815, 8.254, 2.101], [7.586, 3.682, 5.503], [1.412, 3.305, 2.026], [2.343, 3.705, 6.832], [4.564, 5.878, 8.276], [7.437, 4.627, 8.056], [2.119, 8.89, 4.682], [3.461, 5.226, 0.235], [6.627, 1.613, 6.882], [3.423, 6.007, 2.918]], "O": [[3.289, 2.049, 0.36], [10.101, 0.094, 8.527], [0.764, 5.961, 1.005], [10.469, 3.381, 4.868], [8.696, 6.263, 5.478], [5.633, 7.412, 1.392], [5.367, 3.215, 9.434], [0.428, 2.151, 9.915], [7.42, 3.642, 2.581], [9.704, 0.169, 5.645], [5.039, 8.265, 3.836], [6.396, 5.213, 0.458], [0.578, 5.805, 6.466], [2.773, 3.157, 4.267], [8.872, 0.862, 0.487], [7.761, 7.356, 3.417], [7.915, 9.296, 7.514], [6.852, 9.779, 2.418], [8.385, 2.165, 8.83], [0.134, 7.15, 3.931], [6.285, 6.775, 6.019], [5.672, 8.033, 9.247], [6.627, 0.327, 9.384], [9.794, 3.59, 7.524], [2.536, 9.347, 7.726], [4.238, 0.897, 8.597], [3.694, 0.138, 3.205], [6.658, 1.696, 1.328], [1.897, 6.441, 8.533], [7.263, 9.66, 4.945], [8.567, 6.745, 1.078], [0.529, 8.362, 10.182], [7.687, 8.96, 0.193], [10.036, 9.481, 3.273]], "Si": [[4.86, 8.285, 0.165], [9.575, 1.335, 9.531], [0.877, 8.505, 3.475], [3.258, 6.249, 9.366], [9.169, 6.402, 3.96], [1.886, 8.852, 0.575], [2.623, 0.153, 4.42], [3.287, 2.719, 5.841], [6.139, 2.67, 5.534], [0.34, 6.604, 7.831], [10.076, 0.453, 4.071]]}}, "run_times": ["melt and quench on the learned potential PET-MAD-S 1.6 (with VASP's single points, to correct its pressure), 6 runs (96 to 103 atoms): 4,685 to 7,914 s each on 4 vCPUs (AMD EPYC).", "r²SCAN+rVV10 relaxation in VASP, 6 runs (96 to 103 atoms): 225 to 632 s each on 16 vCPUs (AMD EPYC, Intel Xeon).", "r²SCAN response to a field in VASP, 4 runs (96 to 103 atoms): 634 to 928 s each on 16 vCPUs (AMD EPYC).", "r²SCAN+rVV10 force constants in VASP, 4 runs (96 to 103 atoms): 431 to 556 s each on 16 vCPUs (AMD EPYC, Intel Xeon).", "r²SCAN+rVV10 elastic constants in VASP, 6 runs (96 to 103 atoms): 706 to 841 s each on 16 vCPUs (AMD EPYC, Intel Xeon).", "HSE06 levels in VASP, 4 runs (96 to 103 atoms): 75 to 120 s each on 16 vCPUs (AMD EPYC).", "r²SCAN optical spectrum in VASP, 4 runs (96 to 103 atoms): 379 to 617 s each on 16 vCPUs (AMD EPYC, Intel Xeon)."]}